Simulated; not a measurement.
{"formula": "Sc6MgHf2", "space_group": "P-6m2", "property": "altermagnetism and spin splitting", "method": {"name": "r²SCAN", "program": "dft", "known_error": "Its classing of a given order agreed with a second analysis for all 137 antiferromagnets in our tests, and r²SCAN overstated the largest splitting by 40% in the one metal that we set against photoemission (Yang et al., arXiv:2405.12575)."}, "notes": ["The remaining notes are on the crystal's structure and ground state.", "r²SCAN can give a metal moments that are too large, or that the real one lacks, and can choose the wrong order."], "caution": "Some of these results are doubtful; see the notes after them.", "values": {"is_altermagnet": true, "largest_spin_moment_within_a_sphere_μB": 0.6, "wave_type": "g", "mean_splitting_in_the_top_1_eV_of_filled_states_eV": 0.007, "mean_splitting_in_the_bottom_1_eV_of_empty_states_eV": 0.005, "largest_splitting_in_those_filled_states_eV": 0.073, "largest_spin_polarisation_of_a_current_percent": 0, "is_clearly_below_other_sorts_of_order": false, "best_other_order_less_best_altermagnet_meV_per_magnetic_atom": -0.8}, "structure": {"cell": {"a": 3.251, "c": 23.832}, "sites": [["Sc", "2g", 0, 0, 0.2253], ["Sc", "2g", 0, 0, 0.4356], ["Sc", "2h", "1/3", "2/3", 0.1145], ["Mg", "1a", 0, 0, 0], ["Hf", "2h", "1/3", "2/3", 0.3317]], "relaxed_in": "r²SCAN", "starting_structure": "a calculated one from the Alexandria database"}, "ground_state": {"method": "r²SCAN", "program": "dft", "energy_above_hull_meV_per_atom": 58, "magnetic_order": "antiferromagnetic"}, "notes_on_the_results": {"notes": ["Those differ slightly, which adds to the error of any difference between the runs, and can by itself fail a check.", "In the calculated order, spins are parallel out to 3.25 Å, and opposed in all of the Sc3–Sc3 pairs at 5.46 Å and in none at 5.63 Å. That leaves out the Sc atoms with smaller moments. An element's sites are numbered as they come in the structure. The real crystal's pattern can be another.", "It is an altermagnet, of g-wave type. No translation or inversion takes one spin's atoms to the other's, but a sixfold rotoinversion does. So the two spins' bands are split, with a sign that changes across four surfaces through Γ. Of the orders that were searched, the best that isn't an altermagnet lies within 4 meV per magnetic atom of it, which is too close to rank. That compares the best order of each sort on the structure and k-points of the search's rougher runs, and so leaves out what each gains by relaxing. The two oppose about the same shares of the near pairs of spins, so a list of orders by those shares may show them as one. An order that alternates from cell to cell is no altermagnet. For each of the 3 distinct ways to double the cell, the one that is most like this order was also run, with no atom moved from this order's own relaxed structure. The lowest of those, which alternates across the (001) planes, lies within 4 meV per magnetic atom of it, which is too close to rank. The energy that is given for the best other order counts the lowest of the doubled cells too.", "The splittings leave out spin–orbit coupling, and are between each band and the same band of the other spin at its k-point. A mean splitting is over a mesh of 1,009 k-points that is skewed to keep off the planes where symmetry allows no splitting. The largest splitting found in the top 1 eV of the filled states is 0.073 eV, between −1.07 and −1.00 eV from the Fermi level, at a point near k = (0.3, 0.09, 0.28). Bands are paired in order of energy, which understates a splitting where they cross. By its symmetry, a current is unpolarised in every direction. Here k is in the reciprocal axes of the conventional cell."]}, "run_times": {"this_property": ["r²SCAN single point with band energies (9 atoms, 675 k-points, bands at 504 k-points, spin-polarised): 74 s on 16 vCPUs (AMD EPYC).", "r²SCAN single point (9 atoms, 288 k-points, spin-polarised): 52 s on 4 vCPUs (AMD EPYC).", "r²SCAN single point, 4 runs (18 atoms, 144 k-points, spin-polarised): 34 s to 2.2 min each on 16 vCPUs (AMD EPYC), summing to 6.7 min.", "r²SCAN single point (18 atoms, 144 k-points, spin-polarised): 10 min on 16 vCPUs (AMD EPYC).", "Together these used 4.9 vCPU-hours."]}}